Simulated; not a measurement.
{"material": "amorphous Zr₆₀Si₄₀", "family": "amorphous metals", "design": {"base": "Zr", "second": "Si", "second_percent": 40, "third": null, "third_percent": 0, "fourth": null, "fourth_percent": 0}, "nominal_atomic_percent": {"Si": 40.0, "Zr": 60.0}, "method": "One cell of this glass, which learned potentials quenched from the melt and DFT then relaxed. One cell's values scatter about the glass's. So fast a quench leaves more disorder than a real glass has, and the composition may really crystallise or unmix. VASP then calculated the cells in r²SCAN at one k-point, without spin. A cell counts as relaxed if no force is over 0.15 eV/Å. For the moduli, our DFT code relaxed the atoms of this cell further, to a tolerance of 0.01 eV/Å, in r²SCAN at one k-point, at VASP's volume and with spin treated as in VASP. No atom moved by more than 0.09 Å. Our DFT code then relaxed the atoms again under each of six strains, at ±1%. A cell gives no moduli if an atom then moves by over 0.15 Å. One k-point is coarse for a metal, so a finer mesh could move the moduli either way. The moduli are Voigt's averages, an upper bound. Neighbours are counted within the mean of their solid-angle shells, and their means are over the atoms. The mean bond length averages each kind of bond's median. The formation energy is from the elements' crystals and molecules, whose runs had their own cutoff and k-meshes, with no correction.", "check_against_measurements": {"summary": "Against measurements on amorphous metals, this method's mean error, and its root-mean-square error in a change, were: density 3% high and 9% (31 cases); Young's modulus 9% low and 17% (58 cases, and 2 with no value). Over amorphous materials of all sorts, they were 1% high and 2% for 50 bond lengths, and 1% high and 13% for 53 coordination numbers. No formation energy or thermal conductivity was compared. Magnetisations were compared almost only for alloys rich in Fe, Co and Ni. The spins start parallel, so a dilute alloy can keep a moment here and really be no ferromagnet, as Co₄₅Y₅₅ did, with 0.12 T. Moduli for which DFT relaxed the atoms under strain, as here, weren't compared with measurements. In those that were, a learned potential proposed how the atoms shift, which relaxes them less fully, and so gives stiffer values. So this record's method is probably further below measured moduli, on average, than that comparison shows.", "properties": {"density": {"bar": "missed, with an error in a change of 9%, against a bar of 5.5% and 80% for predicting no change", "least_change_taken_as_resolved": "10%"}, "Young's modulus": {"bar": "unchecked", "least_change_taken_as_resolved": "22%"}}}, "atoms_in_the_cell": {"Si": 40, "Zr": 60}, "density_g_per_cm3": 5.695, "youngs_modulus_gpa": 130.733, "mean_coordination": 11.9, "mean_bond_length_angstrom": 3.022, "formation_energy_ev_per_atom": -0.608, "bulk_modulus_gpa": 118.341, "shear_modulus_gpa": 49.675, "failures": [], "structure_from_the_learned_potential": {"cubic_cell_side_angstrom": 12.446, "positions_angstrom": {"Si": [[8.464, 10.984, 8.209], [5.965, 8.984, 1.984], [2.664, 4.751, 1.152], [0.233, 6.986, 4.259], [8.16, 11.786, 10.381], [0.419, 11.035, 5.321], [4.395, 9.555, 3.743], [12.29, 2.627, 9.204], [8.696, 2.733, 8.987], [7.564, 3.628, 1.189], [7.327, 6.082, 6.122], [10.618, 9.879, 8.524], [9.613, 2.287, 4.465], [12.153, 0.1, 1.982], [0.154, 11.467, 10.512], [2.365, 4.831, 8.882], [11.023, 8.843, 0.55], [2.678, 0.617, 11.877], [12.316, 0.824, 7.236], [9.835, 8.885, 4.728], [2.201, 9.208, 2.328], [8.327, 12.385, 1.456], [6.354, 3.099, 9.944], [2.58, 2.014, 4.345], [8.467, 7.663, 0.295], [4.455, 1.092, 2.549], [8.101, 10.465, 4.987], [9.663, 4.855, 1.112], [4.016, 3.655, 5.634], [12.422, 5.165, 6.006], [4.485, 12.309, 8.181], [4.774, 5.64, 0.16], [6.773, 7.528, 9.444], [0.85, 6.181, 11.098], [5.434, 5.061, 7.267], [7.65, 0.384, 5.38], [10.325, 7.385, 8.72], [3.481, 9.933, 7.707], [6.032, 0.51, 0.818], [4.377, 8.237, 9.753]], "Zr": [[10.18, 7.049, 2.638], [4.775, 5.544, 9.838], [5.183, 0.545, 10.678], [5.196, 7.766, 7.15], [9.776, 12.114, 3.572], [8.341, 4.638, 3.766], [12.122, 5.407, 8.667], [8.34, 5.452, 8.592], [2.321, 8.966, 5.337], [8.703, 9.614, 2.135], [1.435, 3.044, 6.83], [10.358, 11.466, 12.438], [5.584, 10.687, 6.127], [4.981, 2.917, 0.103], [6.29, 11.427, 3.181], [10.555, 3.076, 6.941], [10.548, 6.452, 11.46], [4.082, 10.891, 0.927], [11.924, 8.346, 6.591], [12.346, 4.304, 0.649], [10.474, 0.39, 9.301], [6.912, 6.268, 1.904], [2.623, 5.935, 6.54], [6.082, 10.253, 9.234], [2.826, 7.86, 12.013], [8.063, 1.655, 11.703], [12.29, 1.371, 11.803], [12.281, 8.743, 10.484], [11.371, 4.392, 3.636], [1.917, 4.678, 3.822], [9.966, 6.224, 5.9], [8.897, 9.025, 10.504], [2.472, 11.737, 3.48], [2.059, 3.353, 11.001], [7.162, 3.222, 6.142], [4.271, 2.732, 8.227], [5.832, 8.007, 11.982], [2.942, 10.566, 10.39], [2.467, 0.001, 6.377], [7.08, 0.82, 8.111], [7.195, 1.831, 3.059], [10.168, 2.135, 1.699], [0.738, 10.628, 7.999], [5.096, 5.939, 4.667], [3.872, 7.096, 2.319], [1.883, 0.799, 9.236], [5.035, 1.136, 5.381], [7.002, 8.145, 4.371], [6.938, 10.678, 12.371], [10.359, 3.623, 10.862], [11.986, 9.763, 3.12], [1.925, 2.045, 1.672], [4.757, 3.799, 2.916], [2.047, 7.687, 8.729], [8.34, 8.577, 7.191], [1.07, 10.765, 0.494], [10.31, 11.468, 6.358], [7.498, 5.31, 11.467], [0.615, 7.127, 1.454], [12.349, 1.357, 4.436]]}}, "structure_relaxed_by_dft": {"cubic_cell_side_angstrom": 12.437, "positions_angstrom": {"Si": [[8.416, 10.949, 8.2], [5.902, 8.959, 1.972], [2.545, 4.808, 1.163], [0.199, 6.969, 4.266], [8.123, 11.738, 10.38], [0.382, 11.017, 5.297], [4.394, 9.591, 3.753], [12.226, 2.581, 9.194], [8.69, 2.74, 8.97], [7.7, 3.581, 1.109], [7.368, 6.072, 6.206], [10.605, 9.864, 8.507], [9.605, 2.26, 4.469], [12.134, 0.095, 1.958], [0.155, 11.441, 10.492], [2.369, 4.841, 8.854], [10.943, 8.843, 0.499], [2.686, 0.681, 11.863], [12.276, 0.835, 7.258], [9.852, 8.995, 4.699], [2.22, 9.209, 2.334], [8.313, 12.396, 1.475], [6.403, 3.097, 9.874], [2.498, 2.007, 4.353], [8.518, 7.563, 0.314], [4.436, 1.097, 2.55], [8.051, 10.462, 4.96], [9.706, 4.881, 1.151], [3.878, 3.611, 5.65], [12.406, 5.141, 6.017], [4.477, 12.316, 8.157], [4.713, 5.632, 0.185], [6.766, 7.523, 9.383], [0.99, 6.22, 11.119], [5.332, 5.057, 7.286], [7.633, 0.41, 5.359], [10.411, 7.415, 8.734], [3.463, 9.92, 7.644], [6.046, 0.552, 0.823], [4.372, 8.226, 9.764]], "Zr": [[10.194, 7.082, 2.637], [4.758, 5.541, 9.862], [5.183, 0.547, 10.653], [5.171, 7.76, 7.086], [9.763, 12.083, 3.588], [8.39, 4.634, 3.832], [12.15, 5.381, 8.721], [8.5, 5.486, 8.631], [2.295, 8.917, 5.265], [8.646, 9.588, 2.107], [1.418, 3.027, 6.891], [10.352, 11.458, 12.422], [5.619, 10.708, 6.142], [5.046, 2.926, 0.038], [6.271, 11.438, 3.17], [10.547, 3.133, 6.924], [10.624, 6.437, 11.455], [4.069, 10.987, 0.939], [11.933, 8.37, 6.56], [12.367, 4.32, 0.572], [10.447, 0.343, 9.297], [6.879, 6.125, 1.876], [2.588, 5.939, 6.473], [6.047, 10.237, 9.24], [2.907, 8.005, 12.089], [8.06, 1.611, 11.67], [12.253, 1.342, 11.787], [12.353, 8.758, 10.501], [11.336, 4.425, 3.634], [1.871, 4.695, 3.835], [10.02, 6.286, 5.87], [8.86, 8.975, 10.485], [2.442, 11.75, 3.453], [2.015, 3.329, 10.943], [7.241, 3.272, 6.362], [4.244, 2.723, 8.267], [5.924, 7.933, 11.942], [2.923, 10.578, 10.369], [2.446, 0.002, 6.357], [7.065, 0.805, 8.119], [7.142, 1.929, 3.092], [10.17, 2.111, 1.706], [0.744, 10.616, 7.963], [5.288, 5.649, 4.645], [3.868, 7.031, 2.448], [1.882, 0.798, 9.221], [5.021, 1.178, 5.38], [7.036, 8.074, 4.362], [6.876, 10.678, 12.393], [10.325, 3.577, 10.907], [11.973, 9.789, 3.032], [1.864, 2.063, 1.675], [4.547, 3.765, 2.833], [2.075, 7.672, 8.688], [8.361, 8.562, 7.178], [1.112, 10.776, 0.477], [10.268, 11.472, 6.366], [7.527, 5.265, 11.42], [0.611, 7.142, 1.451], [12.289, 1.331, 4.457]]}}, "run_times": ["tight r²SCAN relaxation in our DFT code, 6 runs (100 atoms): 22 to 27 s each on 16 vCPUs (AMD EPYC).", "r²SCAN relaxations in our DFT code at a strain of each sign, 25 runs (100 atoms): 33 to 104 s each on 16 vCPUs (AMD EPYC, Intel Xeon)."]}